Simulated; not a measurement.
{"formula": "NbOF3", "space_group": "Cmcm", "property": "point defect", "of": {"defect": "interstitial O"}, "method": {"name": "HSE06 supercell at one k-point, with the atoms held where r²SCAN+rVV10 left them after a search in PBEsol, and corrected for its size", "program": "VASP 6.6.1, with our DFT code for the band gap and the permittivities, and pydefect 0.10.1 for the correction"}, "notes": ["Charges from +2 to −2 were calculated, in a supercell of 80 atoms whose images lie 11.1 Å apart. There, at one mean-value k-point, away from Γ, VASP relaxed 22 defect structures with PBEsol, and then, with r²SCAN+rVV10, the best at each charge that the defect held. A relaxation stops, often at its first step in the second functional, once it is predicted to gain under 4 meV more in the first or 8 meV in the second, and that gain is counted. One that runs out of steps may have up to 50 meV left. The size correction (after Kumagai and Oba) uses a static permittivity of 5 to 161 by axis.", "Each charge's spin was chosen at a k-point that splits degenerate levels, and in PBEsol unless another came close there, so a higher one may be the true one. Only its likeliest places were calculated, so a lower one may have been missed. Only the nearest neighbours are listed, so longer bonds may be left out.", "The remaining notes are on the crystal's structure and ground state.", "In a wide-gap oxide of Ti, V, Nb, Ta, Mo or W, the gap in r²SCAN+rVV10 is typically 0 to 15% below the measured edge of absorption, by our tests."], "caution": "Some of these results are doubtful; see the notes after them.", "values": {"host_band_gap_eV": 4.04, "stable_charges": [2, 1, 0, -2], "transition_levels": [{"charges": "+2/+1", "above_valence_band_eV": 0.43, "below_conduction_band_eV": 3.61}, {"charges": "+1/0", "above_valence_band_eV": 1.92, "below_conduction_band_eV": 2.12}, {"charges": "0/-2", "above_valence_band_eV": 3.14, "below_conduction_band_eV": 0.9}]}, "structure": {"cell": {"a": 8.184, "b": 5.575, "c": 5.615}, "sites": [["Nb", "4c", 0, 0.2236, 0.25], ["O", "4a", 0, 0, 0], ["F", "4b", 0, 0.5, 0], ["F", "8g", 0.224, 0.2902, 0.25]], "relaxed_in": "r²SCAN+rVV10", "starting_structure": "a calculated one from the Open Quantum Materials Database"}, "ground_state": {"method": "r²SCAN+rVV10", "program": "our DFT code", "energy_above_hull_meV_per_atom": 0, "magnetic_order": "none"}, "notes_on_the_results": {"notes": ["VASP then ran HSE06 on five of the defect's structures and on the perfect cell, with the atoms held. Those are the states that were stable in r²SCAN or might become so, and the hybrid hasn't tested any other charge. The valence-band top is the perfect cell's highest level, moved by r²SCAN's step from its k-point to the true top, and the gap of 4.0 eV is HSE06's by our DFT code.", "As the Fermi level rises through the gap, the defect's charge goes from +2 to +1, then 0, then −2. (+2/+1) lies 0.43 eV above the valence-band top and 3.61 eV below the conduction-band bottom. (+1/0) lies 1.92 eV above the valence-band top and 2.12 eV below the conduction-band bottom. (0/−2) lies 3.14 eV above the valence-band top and 0.90 eV below the conduction-band bottom. It takes more than one electron at once (negative U), and there the charge −1 lies 0.28 eV higher.", "Counting from the valence-band top, the study from r²SCAN+rVV10's energies, in the same gap, has (+2/+1) at 0.79 eV; (+1/0) at 1.89 eV; (0/−2) at 2.95 eV.", "At a charge of −2, it has 2 Nb at 1.91 to 1.98 Å and 1 O at 2.28 Å, and one O atom has moved 1.1 Å away from it. At a charge of 0, it has 1 O at 1.48 Å, and one O atom has moved 0.7 Å away from it. At a charge of +1, with one unpaired electron and 92% of the atoms' spin on two O, it has 1 O at 1.35 Å. At a charge of +2, it has 1 O at 1.29 Å.", "At a charge of +2, HSE06 leaves a force of 1.5 eV/Å, net of any in the perfect cell, on an atom, so that state might gain up to some tenths of an eV by relaxing.", "Not every starting structure settled in the search for a distortion that traps a hole at a charge of −2, so a lower state at a charge of −1 may have been missed.", "In the study in r²SCAN, the last hole at a charge of +2 is bound hardly more deeply, if at all, than one that traps itself in the perfect crystal, which gains 0.98 eV with its self-interaction avoided. So it may belong or pass to the host, and that charge may not be stable. In such a compound of Nb, HSE06's gap may be too wide as well as too narrow, and the levels' depths err with it."], "on_the_method": {"known_error": "This sort of defect wasn't checked systematically, but donors' levels deeper than 0.1 eV were 0.3 eV from measured ones on average, and anion vacancies' 0.5 eV."}}, "run_times": {"this_property": ["Our DFT code, r²SCAN single point, 2 runs (10 atoms): 5 s (72 k-points) and 8 s (300 k-points) on 4 vCPUs (AMD EPYC).", "Our DFT code, r²SCAN single point with band energies, 2 runs (10 atoms, 72 k-points): 7 s (bands at 4 k-points) and 9 s (bands at 92 k-points) on 4 vCPUs (AMD EPYC).", "Our DFT code, HSE06 single point (10 atoms, 48 k-points): 16 s on 16 vCPUs (AMD EPYC).", "Our DFT code, r²SCAN single point with band energies (10 atoms, 180 k-points, bands at 4 k-points): 6 s on 4 vCPUs (AMD EPYC).", "Our DFT code, r²SCAN DFPT Γ-point phonons, permittivity and Born charges with their ground state (10 atoms, 72 k-points, further k-points of its own for the field's response): 31 s on 16 vCPUs (AMD EPYC).", "pydefect, finite-size charge corrections, 31 runs: 2 to 5 s each on 4 vCPUs, summing to 90 s.", "Its runs, timed or not, include those on the perfect crystal, and the semilocal search for the defect's structures."]}}